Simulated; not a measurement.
{"formula": "Sr4Te3Se", "space_group": "P2/c", "property": "spin–orbit splittings at the band edges", "method": {"name": "r²SCAN with spin–orbit coupling", "program": "dft", "known_error": "In our tests on 11 semiconductors with no atom heavier than tellurium, r²SCAN's split-off energies were typically 5% under the measured ones (in Carrier and Wei, arXiv:cond-mat/0403409), while its gaps are usually too narrow, and its spin splittings have had only one test against measurement (Sakano et al., arXiv:1205.3005)."}, "notes": ["The bands, and so the gap, were made self-consistent with spin–orbit coupling, with no atom moved.", "The crystal has an inversion, which with time reversal keeps every level twofold, so no band's spins are split.", "The remaining notes are on the crystal's structure and ground state.", "The gap in r²SCAN+rVV10 is typically 20 to 30% too narrow, by our tests.", "With spin–orbit coupling a gap in r²SCAN+rVV10 is usually too narrow, so it needn't be nearer the real one than the gap without."], "values": {"r²SCAN_gap_without_the_coupling_eV": 2.16, "r²SCAN_gap_with_the_coupling_eV": 1.92, "valence_top_at": "Γ", "conduction_bottom_at": "Γ", "valence_spin_splitting_meV": 0, "valence_spin_splitting_coefficient_α_eV_Å": 0, "conduction_spin_splitting_meV": 0, "conduction_spin_splitting_coefficient_α_eV_Å": 0}, "structure": {"cell": {"a": 8.043, "b": 9.288, "c": 8.033, "beta": 109.49}, "sites": [["Sr", "4g", 0.2538, 0.132, 0.0073], ["Sr", "4g", 0.2621, 0.3814, 0.4977], ["Te", "2e", 0, 0.1258, 0.25], ["Te", "2e", 0, 0.624, 0.25], ["Te", "2f", 0.5, 0.8739, 0.25], ["Se", "2f", 0.5, 0.3772, 0.25]], "relaxed_in": "r²SCAN+rVV10", "starting_structure": "a calculated one from the Alexandria database"}, "ground_state": {"method": "r²SCAN+rVV10", "program": "dft", "energy_above_hull_meV_per_atom": 16, "magnetic_order": "none"}, "notes_on_the_results": {"notes": ["Without the coupling, the valence edge at Γ has three levels within 51 meV. With it, the second pair of levels there lies 37 meV lower than the first, and the third 742 meV lower. The closest fit to one threefold level has a split-off energy of 722 meV. That doesn't count as a value, since without the coupling another level lies 686 meV lower, and the coupling here may be strong enough to mingle the two.", "Without the coupling, the conduction edge isn't a threefold level that lies clear of the other bands, so it gets no split-off energy."]}, "run_times": {"this_property": ["r²SCAN single point (16 atoms, 16 k-points): 16 s on 4 vCPUs (AMD EPYC).", "r²SCAN single point (16 atoms, 72 k-points): 13 s on 16 vCPUs (AMD EPYC).", "r²SCAN single point with band energies, 2 runs (16 atoms, 16 k-points): 17 s (bands at 35 k-points) and 32 s (bands at 95 k-points) on 16 vCPUs (AMD EPYC).", "r²SCAN+SOC single point with band energies (16 atoms, 16 k-points, with a search for the band edges over many further k-points): 30 s on 16 vCPUs (AMD EPYC).", "Together these used 26 vCPU-minutes."]}}